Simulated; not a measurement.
{"formula": "C7H4Cl2N4", "space_group": "P2_1/c", "property": "band gap", "method": {"name": "HSE06, without phonons or spin–orbit coupling, but for the values that name the coupling", "program": "dft", "known_error": "In our tests on crystals of molecules or rare-gas atoms, HSE06's gap was 2 to 4.6 eV narrower than our G₀W₀'s and 3.8 narrower than one measured band gap, though 0.3 above one edge of absorption."}, "notes": ["Coordinates of k are in the reciprocal axes of the conventional cell."], "structure": {"cell": {"a": 3.661, "b": 8.917, "c": 24.761, "beta": 91.26}, "sites": [["C", "4e", 0.0073, 0.1618, 0.4177], ["C", "4e", 0.0796, 0.0405, 0.8856], ["C", "4e", 0.0735, 0.643, 0.6505], ["C", "4e", 0.1058, 0.7093, 0.1335], ["C", "4e", 0.1515, 0.2307, 0.9527], ["C", "4e", 0.1885, 0.0814, 0.9376], ["C", "4e", 0.2947, 0.609, 0.2245], ["H", "4e", -0.0147, 0.0457, 0.4297], ["H", "4e", 0.1739, 0.6059, 0.6897], ["H", "4e", 0.2048, 0.6995, 0.2498], ["H", "4e", 0.3041, -0.0014, 0.9649], ["N", "4e", 0.2582, 0.6032, 0.1702], ["N", "4e", 0.4043, 0.0274, 0.6532], ["N", "4e", 0.4583, 0.0144, 0.7411], ["N", "4e", 0.5226, 0.0955, 0.696], ["Cl", "4e", 0.1442, 0.641, 0.3644], ["Cl", "4e", 0.2994, 0.2163, 0.5167]], "relaxed_in": "r²SCAN+rVV10", "starting_structure": "a measured one from the Crystallography Open Database"}, "values": {"band_gap_eV": 4.04, "gap_type": "indirect", "valence_top_at": "Γ", "conduction_bottom_at": "zone-boundary point k = (0.5, 0, 0)", "least_direct_gap_eV": 4.35, "least_direct_gap_at": "Γ", "band_gap_with_spin_orbit_eV": 4.04}, "ground_state": {"method": "r²SCAN+rVV10", "program": "dft", "energy_above_hull_meV_per_atom": 359, "band_gap_eV": 3.21, "magnetic_order": "none"}, "notes_on_the_results": {"notes": ["Spin–orbit coupling doesn't change the gap in r²SCAN on this structure, and so is taken not to change HSE06's.", "The remaining notes are on the crystal's structure and ground state.", "Its volume ends 6% smaller than in the measured structure from which it began. The calculation leaves out thermal and zero-point expansion."]}, "run_times": {"this_property": ["HSE06 single point with band energies (68 atoms, 15 k-points, bands at 7 k-points): 53 s on 32 vCPUs (Intel Xeon).", "r²SCAN single point, 2 runs (68 atoms): 7 s (21 k-points) and 29 s (48 k-points) on 16 vCPUs.", "r²SCAN single point with band energies, 2 runs (68 atoms, 21 k-points): 24 s (bands at 26 k-points) and 2.2 min (bands at 46 k-points) on 16 vCPUs (Intel Xeon).", "r²SCAN+SOC single point with band energies (68 atoms, 21 k-points, with a search for the band edges over many further k-points): 43 s on 16 vCPUs (Intel Xeon).", "Together these used 91 vCPU-minutes.", "Of these, the runs added for a study of the band edges with spin–orbit coupling (methods run: r²SCAN, r²SCAN+SOC) used 63 vCPU-minutes.", "A calculation may also rest on runs that weren't added for it."]}}